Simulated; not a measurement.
{"material": "Hf0.5Zr0.5O2 with Ba on 6.25% of the cation sites and Ta on 12.5% of the cation sites, stress-free", "wanted": "its permittivity, stiffness and piezoelectric constants", "series": ["Hf0.5Zr0.5O2 with 2 X on cation sites and 4 Ta on cation sites, in a cell of 32 formula units, stress-free: the element X changes", "Hf0.5Zr0.5O2 with n Ba on cation sites and 2n Ta on cation sites, in a cell of 32 formula units, stress-free: the number n changes", "Fluorite oxides with 2 Ba on cation sites and 4 Ta on cation sites, in a cell of 32 formula units, stress-free: the host changes"], "method": "Plane-wave PAW DFT in our DFT code, at 0 K, in a neutral periodic cell of 32 formula units, Hf13Zr13Ta4Ba2O64, with a smooth cutoff centred at 570 eV (510 in HSE06). Structures were searched with the learned potential PET-MAD, and relaxed on the forces of r²SCAN+rVV10. The cations are in one fixed quasi-random arrangement. The search for the tetragonal phase leans against forms in which Hf and Zr lose their eighth bond, so such a form can lie lower. The cell's edges are relaxed and its angles held, but for the monoclinic one. Values in r²SCAN, PBEsol, LDA and HSE06 are each relaxed again in that functional, on its own lattice. Gaps are between the last filled and the first empty level on four k-points that include Γ, after a search for lower electronic states. Optical permittivities and Born charges are by perturbation theory, on k-points that our DFT code refines. The ions' harmonic response, the stiffness and the Berry phases are by finite differences on the k-point (¼, ¼, ¼), and in HSE06 on those four points.", "definitions": "Permittivities are relative and at fixed strain, stiffnesses are at fixed field, and piezoelectric constants are the proper ones. All are those of one domain, with no part from moving walls, hopping defects or a change of phase. Axes 1, 2 and 3 are x, y and z, which lie along or near each cell's a, b and c. In the polar phase a is the long axis, and c points along the polarisation as counted from the fluorite structure. The tetragonal phase has a cell like the fluorite's, and its fourfold axis is that of its largest shift, which is usually a. d33f is along c, with the plane across it clamped. A mean is a third of the trace. The effective polar frequency is that at which one vibration with all the Born charges' strength would give the ions' part of the permittivity. The shifts are means along axis 3, for a field or a strain along it, and linearity is tested only there. Coordinations are Hoppe's effective ones.", "known_errors": ["Mean errors of r²SCAN+rVV10 against measurements at room temperature, with marks that were set beforehand: monoclinic and polar fluorites' static permittivity, 17% on 4 values (mark 25%); bulk yttria-stabilised zirconia's static permittivity, 21% on 4 values (mark 20%) and 44% on 1 change with doping, which misses; doped tetragonal and cubic films' static permittivity, 41% on 6 values (mark 25%), which misses; yttria-stabilised zirconia's optical permittivity, 9% on 1 value (mark 10%).", "For HfO2 and its alloys alone, the sizes were off by these amounts: static permittivity −31 to +145% (8 values).", "For ZrO2 and its alloys alone, the sizes were off by these amounts: static permittivity −11 to +27% (6 values); optical permittivity +9% (1 value).", "Laboratories differ by up to about half on these permittivities. Stiffnesses, piezoelectric constants, strained films and uncompensated vacancies weren't checked against measurements.", "Against denser k-meshes, in one or two doped cells, the semilocal permittivities, stiffnesses and e33 moved by 0.2% at most, and the shears' e by under 2%, but the one k-point splits tetragonal HfO2's two equal principal values by up to 6%.", "In 16 polar cells VASP, along our DFT code's patterns of shifts, differed on average by 2.9% in the ions' part of ε33, 3.7% in e33 and 0.6% in C33.", "In 3 doped hafnias, the standard deviation between two or three quasi-random arrangements was 0 to 2% in the monoclinic phase's mean static permittivity, 1 to 5% in the polar one's, 18 to 39% in the tetragonal one's and 7 to 43% in e33.", "In 5 doped zirconias, the standard deviation between two or three quasi-random arrangements was 0 to 1% in the monoclinic phase's mean static permittivity, 1 to 10% in the polar one's, 2 to 7% in the tetragonal one's and 3 to 32% in e33."], "doubts": ["Some of these results are doubtful; see the notes after them."], "phases": {"polar orthorhombic (Pca2₁)": {"mean_static_permittivity": {"r²SCAN+rVV10": 25.4, "r²SCAN": 26.8, "PBEsol": 26.9, "LDA": 24.8, "HSE06": 26.6}, "static_permittivity_11_22_33": {"r²SCAN+rVV10": [22.6, 27.7, 25.9], "r²SCAN": [23.3, 29.7, 27.5], "PBEsol": [23.9, 29.9, 26.8], "LDA": [22.4, 27.3, 24.6], "HSE06": [22.7, 29.4, 27.7]}, "mean_optical_permittivity": {"r²SCAN+rVV10": 4.99, "r²SCAN": 4.96, "PBEsol": 5.44, "LDA": 5.46, "HSE06": 4.61}, "e33_C_per_m2": {"r²SCAN+rVV10": -1.49, "r²SCAN": -1.63, "PBEsol": -1.51, "LDA": -1.51, "HSE06": -2.05}, "e31_C_per_m2": {"r²SCAN+rVV10": -2.18, "r²SCAN": -2.85, "PBEsol": -2.13, "LDA": -1.6, "HSE06": -3.52}, "e32_C_per_m2": {"r²SCAN+rVV10": -2.12, "r²SCAN": -2.3, "PBEsol": -2.07, "LDA": -1.91, "HSE06": -2.5}, "e15_C_per_m2": {"r²SCAN+rVV10": -0.32, "r²SCAN": -0.42, "PBEsol": -0.3, "LDA": -0.2, "HSE06": -0.53}, "e24_C_per_m2": {"r²SCAN+rVV10": 0.59, "r²SCAN": 0.54, "PBEsol": 0.62, "LDA": 0.66, "HSE06": 0.34}, "d33_pm_per_V": {"r²SCAN+rVV10": -1.8, "r²SCAN": -2.0, "PBEsol": -2.1, "LDA": -2.4, "HSE06": -3.8}, "d31_pm_per_V": {"r²SCAN+rVV10": -4.7, "r²SCAN": -8.5, "PBEsol": -4.7, "LDA": -2.1, "HSE06": -14.1}, "d32_pm_per_V": {"r²SCAN+rVV10": -3.9, "r²SCAN": -3.7, "PBEsol": -3.9, "LDA": -3.7, "HSE06": -3.2}, "d15_pm_per_V": {"r²SCAN+rVV10": -3.9, "r²SCAN": -5.9, "PBEsol": -4.0, "LDA": -2.3, "HSE06": -8.8}, "d24_pm_per_V": {"r²SCAN+rVV10": 6.7, "r²SCAN": 6.3, "PBEsol": 7.6, "LDA": 7.5, "HSE06": 3.7}, "d33f_pm_per_V": {"r²SCAN+rVV10": -4.5, "r²SCAN": -5.13, "PBEsol": -4.78, "LDA": -4.47, "HSE06": -6.8}, "C11_C22_C33_GPa": {"r²SCAN+rVV10": [325, 346, 334], "r²SCAN": [277, 338, 322], "PBEsol": [312, 331, 317], "LDA": [361, 353, 339], "HSE06": [228, 339, 311]}, "C23_C13_C12_GPa": {"r²SCAN+rVV10": [118, 97, 129], "r²SCAN": [108, 76, 106], "PBEsol": [111, 95, 125], "LDA": [126, 118, 152], "HSE06": [98, 46, 83]}, "C44_C55_C66_GPa": {"r²SCAN+rVV10": [87, 81, 109], "r²SCAN": [84, 71, 102], "PBEsol": [81, 75, 103], "LDA": [86, 87, 114], "HSE06": [85, 63, 101]}, "Hill_bulk_and_shear_moduli_GPa": {"r²SCAN+rVV10": [188, 98], "r²SCAN": [167, 93], "PBEsol": [180, 93], "LDA": [204, 100], "HSE06": [143, 90]}, "gap_eV": {"r²SCAN+rVV10": 3.53, "r²SCAN": 3.58, "PBEsol": 3.1, "LDA": 2.99, "HSE06": 4.73}, "lattice_constants_A": {"r²SCAN+rVV10": [5.287, 5.079, 5.086], "r²SCAN": [5.308, 5.093, 5.104], "PBEsol": [5.278, 5.076, 5.081], "LDA": [5.23, 5.035, 5.035], "HSE06": [5.305, 5.088, 5.101]}, "what_explains_them_in_r²SCAN+rVV10": {"volume_per_cation_site_A3": 34.14, "density_g_per_cm3": 8.403, "by_element": {"Ta": {"coordination": 6.5, "bond_A": 2.043, "bader_charge_e": 3.03, "mean_born_charge_e": 6.22, "shift_against_O_pm_per_MV_per_cm": 0.84, "shift_against_O_pm_per_percent_of_strain": -1.09}, "Hf": {"coordination": 6.6, "bond_A": 2.132, "bader_charge_e": 2.72, "mean_born_charge_e": 5.3, "shift_against_O_pm_per_MV_per_cm": 0.78, "shift_against_O_pm_per_percent_of_strain": -1.07}, "Zr": {"coordination": 6.6, "bond_A": 2.145, "bader_charge_e": 2.68, "mean_born_charge_e": 5.35, "shift_against_O_pm_per_MV_per_cm": 0.91, "shift_against_O_pm_per_percent_of_strain": -0.9}, "Ba": {"coordination": 6.8, "bond_A": 2.508, "bader_charge_e": 1.53, "mean_born_charge_e": 2.88, "shift_against_O_pm_per_MV_per_cm": 0.89, "shift_against_O_pm_per_percent_of_strain": -2.61}, "O": {"coordination": 3.2, "bond_A": 2.124, "bader_charge_e": -1.34, "mean_born_charge_e": -2.64}}, "largest_shear_stress_that_the_held_shape_leaves_GPa": 0.8, "anions'_mean_polar_shift_A": 0.298, "effective_polar_frequency_per_cm": 289, "ions'_part_of_the_permittivity_33": {"linear": 21.0, "between fields of ±1 MV/cm": 21.0}, "with_the_ions_clamped": {"e33_C_per_m2": 0.62, "C33_GPa": 419}, "ions'_part_of_e33_C_per_m2": {"linear": -2.11, "between strains of ±0.5%": -2.12}}}, "tetragonal (P4₂/nmc)": {"not_found": "It distorted past our own limits for counting it as that phase. It ended 0.42 Å rms from the pure tetragonal phase, with 7 atoms over 0.7 Å from its sites, and 15% of the way to the monoclinic phase."}, "monoclinic (P2₁/c)": {"mean_static_permittivity": {"r²SCAN+rVV10": 21.3, "r²SCAN": 21.8, "PBEsol": 21.9, "LDA": 21.1, "HSE06": 21.1}, "static_permittivity's_principal_values": {"r²SCAN+rVV10": [16.8, 22.2, 24.7], "r²SCAN": [17.1, 22.7, 25.5], "PBEsol": [17.6, 23.4, 24.8], "LDA": [16.6, 22.6, 23.9], "HSE06": [16.9, 21.9, 24.6]}, "mean_optical_permittivity": {"r²SCAN+rVV10": 4.74, "r²SCAN": 4.71, "PBEsol": 5.22, "LDA": 5.26, "HSE06": 4.4}, "Hill_bulk_and_shear_moduli_GPa": {"r²SCAN+rVV10": [189, 77]}, "gap_eV": {"r²SCAN+rVV10": 3.82, "r²SCAN": 3.84, "PBEsol": 3.13, "LDA": 3.14, "HSE06": 4.99}, "lattice_constants_A": {"r²SCAN+rVV10": [5.424, 5.195, 5.148], "r²SCAN": [5.442, 5.209, 5.162], "PBEsol": [5.314, 5.165, 5.205], "LDA": [5.247, 5.113, 5.176], "HSE06": [5.429, 5.206, 5.158]}, "what_explains_them_in_r²SCAN+rVV10": {"angles_deg": [90.0, 90.0, 98.3], "volume_per_cation_site_A3": 35.88, "density_g_per_cm3": 7.995, "by_element": {"Ta": {"coordination": 6.0, "bond_A": 2.01, "bader_charge_e": 3.02, "mean_born_charge_e": 6.22, "shift_against_O_pm_per_MV_per_cm": 0.6}, "Hf": {"coordination": 6.3, "bond_A": 2.114, "bader_charge_e": 2.72, "mean_born_charge_e": 5.22, "shift_against_O_pm_per_MV_per_cm": 0.68}, "Zr": {"coordination": 6.3, "bond_A": 2.131, "bader_charge_e": 2.68, "mean_born_charge_e": 5.32, "shift_against_O_pm_per_MV_per_cm": 0.78}, "Ba": {"coordination": 7.3, "bond_A": 2.53, "bader_charge_e": 1.55, "mean_born_charge_e": 2.87, "shift_against_O_pm_per_MV_per_cm": 0.91}, "O": {"coordination": 3.0, "bond_A": 2.11, "bader_charge_e": -1.34, "mean_born_charge_e": -2.62}}, "largest_shear_stress_that_the_held_shape_leaves_GPa": 1.7, "effective_polar_frequency_per_cm": 316, "ions'_part_of_the_permittivity_33": {"linear": 17.6, "between fields of ±1 MV/cm": 17.7}}}}, "changes": {"from": "Hf0.5Zr0.5O2, stress-free", "the polar phase's mean static permittivity": {"r²SCAN+rVV10": 2.5, "r²SCAN": 3.2, "PBEsol": 2.7, "LDA": 2.1, "HSE06": 3.9, "methods_agree_on_the_sign": "yes"}, "the polar phase's e33, in C/m²": {"r²SCAN+rVV10": 0.03, "r²SCAN": -0.26, "PBEsol": -0.07, "LDA": 0.1, "HSE06": -0.7, "methods_agree_on_the_sign": "no"}, "the polar phase's d33 with its plane clamped, in pm/V": {"r²SCAN+rVV10": -0.62, "r²SCAN": -1.65, "PBEsol": -0.96, "LDA": -0.31, "HSE06": -3.48, "methods_agree_on_the_sign": "yes"}, "the monoclinic phase's mean static permittivity": {"r²SCAN+rVV10": 2.8, "r²SCAN": 3.0, "PBEsol": 2.5, "LDA": 2.6, "HSE06": 3.0, "methods_agree_on_the_sign": "yes"}}, "r²SCAN+rVV10_structure_of_the_polar_phase": {"cell_A": [[10.575, 0.0, 0.0], [0.0, 10.158, 0.0], [0.0, 0.0, 10.172]], "fractional_positions": {"Ta": "0.9877 0.9904 0.9971; 0.4808 0.4879 0.4972; 0.5234 0.2567 0.2492; 0.2694 0.4812 0.7590", "Hf": "0.9838 0.9938 0.5010; 0.0217 0.7589 0.2503; 0.9841 0.4938 0.4972; 0.0146 0.2622 0.7518; 0.7347 0.7627 0.4903; 0.7369 0.2576 0.5022; 0.5186 0.7571 0.2453; 0.4837 0.4805 0.0064; 0.5141 0.2524 0.7449; 0.2668 0.9928 0.2505; 0.2368 0.7594 0.0038; 0.2348 0.7630 0.5008; 0.2310 0.2519 0.0037", "Zr": "0.0146 0.7605 0.7466; 0.9892 0.4933 0.0028; 0.0128 0.2603 0.2532; 0.7626 0.9840 0.7502; 0.7666 0.9919 0.2477; 0.7396 0.7663 0.9970; 0.7703 0.4956 0.2462; 0.7414 0.2554 0.9928; 0.4826 0.9932 0.0018; 0.4875 0.9903 0.5004; 0.2614 0.9997 0.7466; 0.2660 0.4932 0.2505; 0.2325 0.2594 0.5012", "Ba": "0.7498 0.5054 0.7554; 0.5002 0.7491 0.7568", "O": "0.8797 0.8725 0.8847; 0.8850 0.8565 0.6228; 0.8691 0.8563 0.3707; 0.8965 0.8647 0.1240; 0.9647 0.5979 0.8319; 0.8281 0.5992 0.5326; 0.9457 0.5859 0.3042; 0.8191 0.5890 0.0603; 0.8879 0.3424 0.8862; 0.8928 0.3501 0.6154; 0.8638 0.3578 0.3734; 0.8856 0.3554 0.1276; 0.9411 0.0889 0.8270; 0.8214 0.0916 0.5652; 0.9336 0.0918 0.3210; 0.8205 0.0841 0.0652; 0.6286 0.9340 0.8913; 0.6376 0.9006 0.6107; 0.6154 0.8949 0.3685; 0.6330 0.8908 0.1289; 0.7246 0.7271 0.8118; 0.5763 0.6404 0.5320; 0.6905 0.6686 0.2991; 0.5656 0.6560 0.0531; 0.5973 0.3620 0.8920; 0.6100 0.3878 0.6030; 0.6082 0.3926 0.3664; 0.6382 0.3897 0.1273; 0.6950 0.1695 0.8018; 0.5710 0.1557 0.5670; 0.6841 0.1647 0.3184; 0.5702 0.1577 0.0877; 0.3450 0.8818 0.8881; 0.3660 0.8716 0.6098; 0.3698 0.8588 0.3678; 0.3834 0.8505 0.1245; 0.4373 0.5363 0.8177; 0.3282 0.5894 0.5723; 0.4379 0.5850 0.3195; 0.3185 0.5848 0.0698; 0.3524 0.3382 0.8767; 0.3785 0.3616 0.6274; 0.3710 0.3574 0.3783; 0.3917 0.3472 0.1339; 0.4350 0.0920 0.8198; 0.3245 0.1049 0.5741; 0.4371 0.1036 0.3164; 0.3163 0.0933 0.0782; 0.1103 0.8882 0.8811; 0.1296 0.8974 0.6257; 0.1194 0.8946 0.3760; 0.1354 0.9013 0.1237; 0.2125 0.6543 0.8153; 0.0754 0.6593 0.5686; 0.1908 0.6630 0.3198; 0.0754 0.6625 0.0752; 0.1271 0.4012 0.8732; 0.1403 0.3979 0.6303; 0.1170 0.3949 0.3756; 0.1377 0.3871 0.1258; 0.1777 0.1593 0.8267; 0.0715 0.1572 0.5737; 0.1839 0.1588 0.3202; 0.0610 0.1524 0.0670"}}, "notes_on_the_results": {"doubts": ["In r²SCAN+rVV10, r²SCAN and HSE06 the monoclinic cell lies 26 to 28% of the way from the pure phase to the tetragonal phase, so its permittivity can be far from an undistorted one's."]}, "run_times": ["one phase's search with PET-MAD, and its r²SCAN+rVV10 relaxations in our DFT code, 6 runs (96 atoms): 179 to 673 s each on 8 vCPUs (AMD EPYC, Intel Xeon).", "r²SCAN+rVV10 relaxations and responses to fields and strains, for 2 phases, in our DFT code (96 atoms): 3,632 s on 16 vCPUs (Intel Xeon).", "the phases relaxed again in r²SCAN, in our DFT code, with steps from PET-MAD (96 atoms): 161 s on 8 vCPUs (Intel Xeon).", "r²SCAN relaxations and responses to fields and strains, for 2 phases, in our DFT code (96 atoms): 1,411 s on 16 vCPUs (AMD EPYC).", "the phases relaxed again in PBEsol, in our DFT code, with steps from PET-MAD (96 atoms): 214 s on 8 vCPUs (Intel Xeon).", "PBEsol relaxations and responses to fields and strains, for 2 phases, in our DFT code (96 atoms): 1,728 s on 16 vCPUs (AMD EPYC 9755).", "the phases relaxed again in LDA, in our DFT code, with steps from PET-MAD (96 atoms): 321 s on 8 vCPUs (Intel Xeon).", "LDA relaxations and responses to fields and strains, for 2 phases, in our DFT code (96 atoms): 774 s on 16 vCPUs (AMD EPYC).", "HSE06 relaxations and responses to fields and strains, for 2 phases, in our DFT code (96 atoms): 15,559 s on 16 vCPUs (AMD EPYC)."]}